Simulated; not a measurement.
{"formula": "Cu2ZnGeSe4", "space_group": "I-4", "property": "relaxed structure and ground state", "method": {"name": "r²SCAN", "program": "VASP 6.6.1", "in_general": "The crystal is relaxed with density functional theory in VASP, a plane-wave PAW code, using r²SCAN, a meta-GGA functional, with spin. DFT starts from a learned potential's guess (PET-MAD or PET-OMat) where that lies near the starting structure, and from the starting structure too where the guess goes far. A few collinear magnetic orders are tried wherever a moment survives, and the relaxation keeps the starting symmetry unless such an order lowers it. All this is at 0 K, for perfectly ordered crystals, without zero-point energy, spin–orbit coupling, a Hubbard U or long-range dispersion forces. VASP gives the energies, forces and stresses, and our own optimiser moves the atoms and the cell, with the stress corrected for the finite cutoff."}, "structure": {"cell": {"a": 5.599, "c": 11.109}, "sites": [["Cu", "2a", 0, 0, 0], ["Cu", "2c", 0, 0.5, 0.25], ["Zn", "2b", 0, 0, 0.5], ["Ge", "2d", 0, 0.5, 0.75], ["Se", "8g", 0.2459, 0.2451, 0.1255]], "relaxed_in": "r²SCAN", "starting_structure": "a calculated one from the Open Quantum Materials Database", "before_relaxation": {"space_group": "I-4", "cell": {"a": 5.679, "c": 11.235}, "sites": [["Cu", "2a", 0, 0, 0], ["Cu", "2c", 0, 0.5, 0.25], ["Zn", "2b", 0, 0, 0.5], ["Ge", "2d", 0, 0.5, 0.75], ["Se", "8g", 0.2434, 0.2463, 0.1252]]}}, "values": {"volume_Å3_per_atom": 21.77, "density_g_per_cm3": 5.54, "formation_energy_eV_per_atom": -0.441, "cohesive_energy_eV_per_atom": 3.35, "band_gap_eV": 0.29, "least_direct_gap_eV": 0.29, "magnetic_order": "none"}, "notes_on_the_results": {"notes": ["Relaxed Cu₂ZnGeSe₄: space group I-4, 8 atoms in the primitive cell, 21.77 Å³ per atom, 5.54 g/cm³", "Neighbours: Cu1 has 4 Se at 2.39 Å [CuSe₄ tetrahedron]. Cu2 has 4 Se at 2.42 Å [CuSe₄ tetrahedron]. Zn has 4 Se at 2.45 Å [ZnSe₄ tetrahedron]. Ge has 4 Se at 2.41 Å [GeSe₄ tetrahedron]. Se has 2 Cu at 2.39 and 2.42 Å, 1 Ge at 2.41 Å and 1 Zn at 2.45 Å. The shortest Cu–Cu distance is 3.94 Å, Cu–Zn 3.94 Å, Cu–Ge 3.94 Å and Zn–Ge 3.94 Å.", "Formation energy: −0.441 eV per atom, from fcc Cu (space group Fm-3m), hcp Zn (space group P6_3/mmc), Ge (space group Fd-3m) and trigonal Se (space group P3_121).", "Magnetism: no moments survive from a start with parallel spins.", "Band gap (r²SCAN): 0.29 eV, direct, at Γ."]}, "run_times": {"this_calculation": ["The learned potential PET-MAD, first guess at the structure, which DFT may not use (8 atoms): 13 s on 4 vCPUs (AMD EPYC).", "VASP, r²SCAN single point, 2 runs (8 atoms): 1.8 min (32 k-points, spin-polarised, light settings) and 2.2 min (128 k-points) on 4 vCPUs (AMD EPYC).", "The learned potential PET-OMat, finite-difference Hessian to precondition DFT's relaxation (8 atoms): 9 s on 4 vCPUs (Intel Xeon).", "VASP, r²SCAN relaxation (8 atoms, 4×4×4 k-mesh, 3 steps): 2.6 min on 16 vCPUs (AMD EPYC).", "VASP, r²SCAN single point with band energies (8 atoms, 128 k-points, bands at 132 k-points): 3.4 min on 16 vCPUs (AMD EPYC).", "Together these used 1.9 vCPU-hours."]}}